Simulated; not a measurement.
{"formula": "LaCuZr2N4", "space_group": "Cmcm", "property": "refractive index and optical absorption", "method": {"name": "r²SCAN by independent particles, moved to HSE06's gap, without excitons, local fields, phonons or spin–orbit coupling", "program": "dft", "known_error": "In our tests on 54 crystals with direct gaps over 1.2 eV, it missed the refractive index measured below the gap by 3% on average, while Abbe numbers were about a quarter too high, and absorption near the edge was often only half the measured."}, "notes": ["The onsets share the error of HSE06's gap. In our tests on nine compounds of Cu with an early transition metal, HSE06 was usually too wide, by 0.3 eV on average, and in two such oxides of Ag it was within 0.25.", "Coordinates of k are in the reciprocal axes of the conventional cell."], "caution": "Some of these results are doubtful; see the notes after them.", "structure": {"cell": {"a": 3.328, "b": 11.035, "c": 11.243}, "sites": [["La", "4c", 0, 0.1023, 0.25], ["Cu", "4c", 0, 0.838, 0.25], ["Zr", "8f", 0, 0.3655, 0.0555], ["N", "4a", 0, 0, 0], ["N", "4c", 0, 0.4424, 0.25], ["N", "8f", 0, 0.264, 0.6066]], "relaxed_in": "r²SCAN", "starting_structure": "a calculated one from the Alexandria database"}, "values": {"refractive_index_at_long_wavelengths": 3.22, "electronic_permittivity": 10.4, "refractive_index_at_589_nm": 3.18, "refractive_index_at_589_nm_by_polarisation": {"along a": 3.32, "along b": 3.03, "along c": 3.19}, "birefringence_at_long_wavelengths": 0.086, "birefringence_at_589_nm": 0.288, "abbe_number": null, "onset_of_direct_absorption_at_1_per_μm_eV": 0.95, "onset_above_band_gap_eV": 0.07, "onset_of_direct_absorption_at_10_per_μm_eV": 1.74, "direct_absorption_at_589_nm_per_μm": 7.9, "efficiency_of_an_ideal_solar_cell_0.5_μm_thick_by_direct_absorption_percent": 26.7}, "ground_state": {"method": "r²SCAN", "program": "dft", "energy_above_hull_meV_per_atom": 0, "magnetic_order": "none"}, "notes_on_the_results": {"notes": ["Every transition is moved up by 0.54 eV, which makes the least direct gap 0.92 eV, as in HSE06. The band gap in HSE06 is 0.88 eV, and without phonons nothing is absorbed between the two.", "The transition across r²SCAN's least direct gap, at a point near k = (0, 0.75, 0), is weak: its Kane energy 2|p|²/m is 0.10 eV, as a mean over polarisations (0.00 along a, 0.00 along b and 0.30 along c). The first transition at that point whose mean Kane energy is 1 eV or more lies 1.89 eV higher.", "Some polarisation reaches 1 per μm at 0.92 eV, and at 1.18 eV all of them do, a spread of 0.26 eV. By axis, it is first reached at 1.18 eV along a, 1.04 eV along b and 0.92 eV along c.", "Up to 8 eV, the mean ε₂, smoothed, has peaks of 3.8 at 1.8 eV and 12 at 3.9 eV.", "Light of 589 nm lies above the direct gap, so the index there is the real part of a complex one, which we haven't tested and which can change fast with the wavelength. The mean index rises by 0.1765 from 656 to 486 nm, for an Abbe number of 12.4, which doesn't count, since the crystal absorbs at or near those wavelengths.", "Sunlight (AM1.5G) offers 52.1 mA/cm² above the band gap of 0.88 eV, of which a film 500 nm thick on a mirror, with no reflection at its front, absorbs 49.1. With only the radiative loss of a perfect absorber with that gap, a film's efficiency would be 26.7%. That is as uncertain as the absorption near the edge.", "The shift exceeds the gap that it corrects, so the strength of the absorption near the edge is uncertain. r²SCAN misplaces the f levels of La, so the transitions from or to them are unreliable.", "The remaining notes are on the crystal's structure and ground state.", "In r²SCAN, a gap as narrow as this crystal's is often half the real one, or less."]}, "run_times": {"this_property": ["HSE06 single point with band energies (16 atoms, 96 k-points, bands at 3 k-points): 44 s on 16 vCPUs (AMD EPYC).", "HSE06 single point (16 atoms, 96 k-points): 1.9 min on 16 vCPUs (AMD EPYC).", "r²SCAN single point with independent-particle optics, 2 runs (16 atoms, 192 k-points): 42 s (1 k-point for the optics, 63 empty bands) and 18 min (90 empty bands) on 4 vCPUs (AMD EPYC).", "Together these used 2.0 vCPU-hours."]}}